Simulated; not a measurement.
{"title": "HF breaking the Si–N back bond of (*N)₃Si(NH₂), with a second HF as the proton's relay, on amorphous Si₃N₄ with 4.3 NH₂ and 4.3 NH per nm², at site 3", "sort": "cleavage of a back bond", "process": "chemical etching, by neutral molecules or atoms in a vacuum, with no ions, light or solvent", "equation": "(*N)₃Si(NH₂) + HF(g) + HF(g) → (*N)₂SiF(NH₂) + *NH + HF(g)", "notation": "A star marks an atom that is bound to the rest of the solid, a dot a dangling bond, and (g) one molecule or atom in the gas.", "surface": "amorphous Si₃N₄ with 4.3 NH₂ and 4.3 NH per nm². The values are those of this slab's site 3 alone, and a glass's other sites can differ widely, even with the same formula.", "molecules": ["HF, hydrogen fluoride"], "series": [{"series": "A molecule breaks one of a surface atom's bonds (the etchant: HF; the surface: amorphous Si₃N₄ with 4.3 NH₂ and 4.3 NH per nm²; the site: 3; the bond: to *N (a back bond); the atom's end groups: (NH₂); the atom's bonds to the solid: 3)", "what_changes": "the proton's relay", "here": "HF"}, {"series": "A molecule breaks one of a surface atom's bonds (the etchant: HF; the proton's relay: HF; the surface: amorphous Si₃N₄ with 4.3 NH₂ and 4.3 NH per nm²; the site: 3; the bond: to *N (a back bond); the atom's bonds to the solid: 3)", "what_changes": "the atom's end groups", "here": "(NH₂)"}, {"series": "A molecule breaks one of a surface atom's bonds (the etchant: HF; the proton's relay: HF; the atom's end groups: (NH₂); the atom's bonds to the solid: 3; the kind of bond: one to the solid)", "what_changes": "the surface and its site, and where an atom has unlike bonds the one that breaks", "here": "amorphous Si₃N₄ with 4.3 NH₂ and 4.3 NH per nm²; site 3; (*N)₃Si(NH₂); bond to *N (a back bond)"}], "method": {"slab": "The slab was cut from a glass that learned NEP potentials quenched from the melt, and that r²SCAN+rVV10 relaxed to zero stress. Its lower part is held, and the cut bonds there are capped with H. The learned PET-MAD-S 1.6 annealed both the glass and the slab's top, and r²SCAN+rVV10 then chose among several forms. For this record DFT relaxed all but the 39 held atoms of the slab's 105 (Si₃₁N₄₆H₂₈), in a periodic cell of 10.73 by 10.87 Å at 87° (1.16 nm²) that is 22.5 Å high. The cell's sides and the held atoms' places were set beforehand, with our DFT code, another plane-wave PAW code.", "dft": "Plane-wave PAW DFT in VASP 6.6.1, with a cutoff of 500 eV, the Γ point alone, Gaussian smearing of 0.01 eV and a dipole correction. Each gas is one molecule in a box, at the same cutoff. The PAW datasets are VASP's F_GW_new, H_GW, N_GW_new and Si, whose projectors are applied in real space on slabs. Structures were converged on r²SCAN+rVV10's own forces, to 0.03 eV/Å unless a doubt says otherwise, by our optimiser, in which a learned potential only chooses the next point. Each energy is then a single point from a fresh start, with its total moment held at a whole number. Where a closed shell on a slab had orbitals that polarise easily, or a narrow gap, a start with opposed moments was tried too, and a triplet if that won, if the gap was narrow or, in r²SCAN+rVV10, if one atom had filled and empty levels close together. A molecule with a small gap was tried at other total moments. Other methods began from r²SCAN+rVV10's moments, and on a slab kept an open shell's total. The lowest state is given, and that search can miss a lower one. The values in HSE06-D3(BJ), rev-vdW-DF2 and RPBE are such single points on r²SCAN+rVV10's structures, and not those methods' own minima or saddles. RPBE has no dispersion term, so can put a state that dispersion binds, as it does a large adsorbed molecule, far too high. Short launches in RPBE start each run, seed its spins, and print the charges of r²SCAN+rVV10's orbitals, which they then hold still. Their energies and forces, of which VASP can warn, aren't used. HSE06's exact exchange is on VASP's coarser grid (PRECFOCK = Fast), which by an estimate puts about 1% of such cases off by 0.02 to 0.05 eV, or over 10% of a small value.", "search": "Paths were searched with the potential PET-MAD (PET-MAD-S 1.6, learned from r²SCAN without spin), with D3(BJ) added. From 3 choices of reacting atoms it relaxed 240 poses with the bonds half made, tried to climb from 5 of them to saddles, and drove the bonds from 78 other starts, and found 0 paths. A path, or another reaction altogether, may exist. Beside those counts, a second search from 23 new starts, with another learned potential, offered DFT no further path. The lowest product was also sought by a second search, from new starts.", "zero_point_terms": "They are harmonic, from the vibrations of 13 atoms at and around the reacting bonds, with all the others held. DFT's are from central differences of 0.03 Å, which soften the turning of an X–H, so that a free H₂'s or HF's reads up to about 200i cm⁻¹. "}, "known_errors": ["Where 17 saddles from the same search were set against experiments, mostly for small molecules on silicon and metals, r²SCAN+rVV10's energy from the gas was off by 0.38 eV on average (70% of their mean size), and too low in 16. Against seven measured activation energies of eliminations from silanes, halodisilanes and germanes in the gas, r²SCAN+rVV10 with zero-point terms was off by 0.18 eV on average (8%), and missed our mark on the changes between like reactions (0.28 eV off, or about 100% of their mean size). On those molecules ωB97M-V (7%) and CCSD(T) (5%) met our marks. The highest step of one atom's removal didn't predict the measured activation energies of eight whole etches of Si and SiO₂, and missed our mark. Three of those, all by halogens or their atoms, had a stage for which no path to a stable product was found, and the other five were off by 0.8 eV on average (about 80%). These checks, and any counts of repeated searches, are from calculations in our DFT code, another code. The quickest 26 of 28 steps that were searched afresh in both codes had the same sort of outcome, though in one a search found only a part of the path. Their r²SCAN+rVV10 barriers and other energies differed by a mean 0.018 eV (under 2%), and by at most 0.05 eV but for two reaction energies (0.13 and 0.28 eV), whose searches probably found different products. The other 2 weren't compared.", "In a random 44 steps with a whole barrier, a harder search from another seed moved that by a mean 0.04 eV (3%), and lowered no highest saddle by over 0.05 eV, but in two it found only a barrier 0.3 or 0.5 eV (5 or 48%) higher. Of eight with a partial or stray path, it lowered one by 1.05 eV (75% of those barriers' mean). Of 11 with no barrier, it gave a saddle in one. ", "Energies are electronic ones, extrapolated to no smearing, with no zero-point, thermal or entropy terms and no spin–orbit coupling. They hold for this slab and coverage, and the slab's size wasn't varied for this case."], "doubts": ["This is one patch of 1.2 nm² of one glass, whose sites differ from each other and from other patches'. Its top has tetrahedra that share an edge, which may be unusually reactive."], "reacting_bonds": {"mechanism_searched": "The reacting Si atom gains F, and the N atom from which it parts gains H. The proton goes by way of a second HF, which takes it and gives up one of its own.", "where_the_product's_search_began": "by a relay", "bonds_to_form": ["Si63–F106", "F108–H107", "N53–H109"], "bonds_to_break": ["F106–H107", "F108–H109", "Si63–N53"]}, "outcome": "No path for this step was found, so the barrier is unknown. The search ended thus: “The search with the potential found no path.” The product is the lowest that a separate search with the potential found, relaxed by DFT.", "values": [{"quantity": "barrier", "definition": "No path was found.", "eV": null}, {"quantity": "reaction energy", "definition": "The energy of the products apart less that of the reactants apart. It's negative where the step releases energy.", "eV": {"r²SCAN+rVV10": -1.23, "HSE06-D3(BJ)": -1.05, "rev-vdW-DF2": -1.04, "RPBE": -0.61}, "agreement": "The slab's 3 methods with dispersion agree on the sign, and span 0.19 eV, or 15% of r²SCAN+rVV10's value. RPBE, without dispersion, has the same sign as r²SCAN+rVV10.", "zero_point_term_to_add_eV": {"r²SCAN+rVV10": 0.13}}], "states": {"about": "All of these are r²SCAN+rVV10's, unless a key names another method. An atom's number is its place in the cell, and a bonded neighbour is any atom within about 1.3 times the sum of the covalent radii, which at a saddle can be a mere contact. Stiff vibrations are the harmonic ones above 1300 cm⁻¹, of the atoms around the reacting bonds alone. A slab's gap and edges are those of the whole thin slab at its k-points, surface states and underside included, so they aren't the material's own. Where a molecule has no bound empty level, its LUMO is a state of its box. The dipole is the whole cell's, and is positive where its positive end is on top. Bader's charges are from VASP's smooth valence density, in basins that critic2 found, and in tests lay up to 0.23 e from those of our DFT code (about 6% of Si's, and 10% of H's). ", "in_order": [{"state": "the surface before the step", "is": "a minimum", "lengths_Å": {"Si63–N53": 1.77}, "stiff_vibrations_per_cm": [1545, 3507, 3607], "bonded_neighbours_Å": {"N53": "Si47 1.74, Si63 1.77, Si61 1.79", "Si63": "N97 1.72, N66 1.75, N53 1.77, N45 1.77"}, "bader_charges_e": {"N53": -2.31, "Si63": 3.08}, "gap_eV": {"r²SCAN+rVV10": 3.74, "HSE06-D3(BJ)": 4.34}, "band_edges_from_the_vacuum_eV": {"r²SCAN+rVV10": {"highest_filled": -4.52, "lowest_empty": -0.78}, "HSE06-D3(BJ)": {"highest_filled": -5.17, "lowest_empty": -0.83}}, "dipole_e_Å": 0.48}, {"state": "the first arriving gas", "is": "a molecule of HF", "lengths_Å": {"F106–H107": 0.92}, "stiff_vibrations_per_cm": [4055], "bonded_neighbours_Å": {"F106": "H107 0.92", "H107": "F106 0.92"}, "bader_charges_e": {"F106": -0.77, "H107": 0.77}, "homo_lumo_gap_eV": {"r²SCAN+rVV10": 9.72, "HSE06-D3(BJ)": 10.73}}, {"state": "the second arriving gas", "is": "a molecule of HF", "lengths_Å": {"F108–H109": 0.92}, "stiff_vibrations_per_cm": [4055], "bonded_neighbours_Å": {"F108": "H109 0.92", "H109": "F108 0.92"}, "bader_charges_e": {"F108": -0.77, "H109": 0.77}, "homo_lumo_gap_eV": {"r²SCAN+rVV10": 9.72, "HSE06-D3(BJ)": 10.73}}, {"state": "the surface after the step", "is": "a minimum", "lengths_Å": {"Si63–F106": 1.6, "N53–H109": 1.02, "Si63–N53": 3.03}, "stiff_vibrations_per_cm": [1568, 3461, 3493, 3554], "bonded_neighbours_Å": {"N53": "H109 1.02, Si47 1.72, Si61 1.73", "Si63": "F106 1.60, N97 1.73, N66 1.74, N45 1.76", "F106": "Si63 1.60", "H109": "N53 1.02"}, "bader_charges_e": {"N53": -1.97, "Si63": 3.13, "F106": -0.87, "H109": 0.45}, "gap_eV": {"r²SCAN+rVV10": 3.88, "HSE06-D3(BJ)": 4.51}, "band_edges_from_the_vacuum_eV": {"r²SCAN+rVV10": {"highest_filled": -4.7, "lowest_empty": -0.82}, "HSE06-D3(BJ)": {"highest_filled": -5.34, "lowest_empty": -0.83}}, "dipole_e_Å": 0.34}, {"state": "the leaving gas", "is": "a molecule of HF", "lengths_Å": {"F108–H107": 0.92}, "stiff_vibrations_per_cm": [4056], "bonded_neighbours_Å": {"H107": "F108 0.92", "F108": "H107 0.92"}, "bader_charges_e": {"H107": 0.77, "F108": -0.77}, "homo_lumo_gap_eV": {"r²SCAN+rVV10": 9.72, "HSE06-D3(BJ)": 10.73}}]}, "structures": {"about": "Positions in Å of the reacting groups and the atoms that hold them, with the vacuum along +z. The minima and saddles are r²SCAN+rVV10's. The slab is periodic in its plane, so two bonded atoms may be printed a cell apart.", "the surface before the step": "N45 13.02 5.35 11.26; Si47 10.04 5.74 11.45; N53 10.53 4.11 11.83; Si61 9.43 2.77 12.27; Si63 12.20 4.26 12.40; N66 12.95 2.69 12.58; N97 12.35 4.98 13.95", "the surface after the step": "N45 13.13 5.38 11.43; Si47 10.05 5.73 11.44; N53 10.29 4.03 11.60; Si61 9.35 2.74 12.26; Si63 12.95 4.52 12.96; N66 13.08 2.80 12.74; N97 14.22 5.08 14.00; F106 11.62 4.88 13.78; H109 10.97 3.68 10.93"}, "run_times": ["search for the lowest product with the learned potential PET-MAD and D3(BJ), 2 runs (107 to 109 atoms): 634 to 705 s each on 16 vCPUs (AMD EPYC).", "search for the step's paths with the learned potential PET-MAD and D3(BJ), 2 runs (109 atoms): 13,909 to 15,044 s each on 16 vCPUs (AMD EPYC).", "starts for a second search with the learned potential PET-MAD and D3(BJ), 2 runs (109 atoms): 354 to 391 s each on 8 vCPUs (AMD EPYC).", "searches for saddles and their ends with a learned potential, and not DFT, 2 runs (109 atoms): 130 to 304 s each on one shared H100.", "r²SCAN+rVV10 relaxation in VASP, with the learned potential PET-MAD choosing the steps, 8 runs (105 to 107 atoms): 150 to 332 s each on 32 vCPUs (AMD EPYC, Intel Xeon).", "r²SCAN+rVV10 single point in VASP, after a rough start in RPBE, 8 runs (105 to 107 atoms): 186 to 273 s each on 32 vCPUs (AMD EPYC, Intel Xeon).", "r²SCAN+rVV10 relaxation of a molecule in VASP, with the learned potential PET-MAD choosing the steps, 2 runs (2 atoms): 79 to 112 s each on 8 vCPUs (AMD EPYC, Intel Xeon).", "r²SCAN+rVV10 single point of a molecule in VASP, after a rough start in RPBE, 2 runs (2 atoms): 94 to 131 s each on 8 vCPUs (AMD EPYC, Intel Xeon).", "first guesses at the step's saddles with the learned potential PET-MAD and D3(BJ) (107 atoms): 385 s on 16 vCPUs (AMD EPYC).", "relaxations with a learned potential, and not DFT (107 atoms): 66 s on one shared H100.", "checks of the proposed structures with the learned potential PET-MAD and D3(BJ) (107 atoms): 31 s on 8 vCPUs (AMD EPYC).", "rev-vdW-DF2 single point of a molecule in VASP, after a rough start in RPBE, 2 runs (2 atoms): 34 to 38 s each on 8 vCPUs (AMD EPYC).", "RPBE single point of a molecule in VASP, after a rough start in RPBE, 2 runs (2 atoms): 19 to 20 s each on 8 vCPUs (AMD EPYC).", "HSE06-D3(BJ) single point of a molecule in VASP, after a rough start in RPBE, 2 runs (2 atoms): 30 s each on 8 vCPUs (AMD EPYC).", "rev-vdW-DF2 single point in VASP, after a rough start in RPBE, 2 runs (105 to 107 atoms): 109 to 176 s each on 16 vCPUs (AMD EPYC).", "RPBE single point in VASP, after a rough start in RPBE, 2 runs (105 to 107 atoms): 82 to 104 s each on 16 vCPUs (AMD EPYC, Intel Xeon).", "HSE06-D3(BJ) single point in VASP, after a rough start in RPBE, 2 runs (105 to 107 atoms): 155 to 197 s each on 32 vCPUs (AMD EPYC).", "r²SCAN+rVV10 force constants by finite differences in VASP, 2 runs (105 to 107 atoms): 3,006 to 3,864 s each on 32 vCPUs (AMD EPYC, Intel Xeon).", "r²SCAN+rVV10 force constants by finite differences in VASP, 2 runs (2 atoms): 255 to 263 s each on 8 vCPUs (AMD EPYC)."]}